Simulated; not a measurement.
{"formula": "Li2TiGeO5", "space_group": "P4/nmm", "property": "relaxed structure and ground state", "method": {"name": "r²SCANh", "program": "dft", "in_general": "The crystal is relaxed with density functional theory in a plane-wave PAW code, using r²SCANh, a hybrid of r²SCAN with a tenth of exact exchange, with spin. DFT starts from a learned potential's guess (PET-MAD or PET-OMat) where that lies near the starting structure, and from the starting structure too where the guess goes far. A few collinear magnetic orders are tried wherever a moment survives, and the relaxation keeps the starting symmetry unless such an order lowers it. All this is at 0 K, for perfectly ordered crystals, without zero-point energy, spin–orbit coupling, a Hubbard U or long-range dispersion forces. Here r²SCAN relaxes each crystal first and searches its magnetic orders. r²SCANh then relaxes it again on a coarser k-mesh, and its energy is corrected to the usual mesh by the change that r²SCAN shows between the two. That leaves an error of about 2 meV per atom in an insulator, and up to 20 in a metal. Where both functionals give a crystal no moments and a gap of over 0.15 eV, and r²SCAN shows that the coarser mesh displaces its structure, that is corrected in the same way."}, "values": {"volume_Å3_per_atom": 10.65, "density_g_per_cm3": 3.71, "band_gap_eV": 5.16, "least_direct_gap_eV": 5.42, "magnetic_order": "none"}, "structure": {"origin_choice": 2, "cell": {"a": 6.584, "c": 4.422}, "sites": [["Li", "4d", 0, 0, 0], ["Ti", "2c", 0.25, 0.25, 0.3912], ["Ge", "2b", 0.75, 0.25, 0.5], ["O", "2c", 0.25, 0.25, 0.7747], ["O", "8i", 0.25, 0.5367, 0.2667]], "relaxed_in": "r²SCANh", "starting_structure": "a calculated one from the Materials Project", "before_relaxation": {"space_group": "P4/nmm", "origin_choice": 2, "cell": {"a": 6.659, "c": 4.553}, "sites": [["Li", "4d", 0, 0, 0], ["Ti", "2c", 0.25, 0.25, 0.3956], ["Ge", "2b", 0.75, 0.25, 0.5], ["O", "2c", 0.25, 0.25, 0.7726], ["O", "8i", 0.25, 0.5364, 0.2685]]}}, "notes_on_the_results": {"notes": ["Relaxed Li₂TiGeO₅: space group P4/nmm, 18 atoms in the primitive cell, 10.65 Å³ per atom, 3.71 g/cm³", "Neighbours: Li has 6 O (4 at 2.04 and 2 at 2.53 Å) [LiO₆ octahedron, uneven bonds, angles 77 to 103°]. Ti has 5 O (1 at 1.70 and 4 at 1.97 Å) [TiO₅ square pyramid]. Ge has 4 O at 1.74 Å [GeO₄ tetrahedron]. O1 has 1 Ti at 1.70 Å and 4 Li at 2.53 Å. O2 has 1 Ge at 1.74 Å, 1 Ti at 1.97 Å and 2 Li at 2.04 Å. The shortest Li–Ti distance is 2.90 Å, Li–Ge 3.21 Å, Li–Li 3.29 Å and Ti–Ge 3.33 Å.", "Formation energy: −2.553 eV per atom, from bcc Li (space group Im-3m), hcp Ti (space group P6_3/mmc), Ge (space group Fd-3m) and O₂ molecules.", "Magnetism: no moments.", "r²SCAN had relaxed the crystal to 10.73 Å³ per atom.", "Band gap (r²SCANh): 5.16 eV, indirect, from Γ to M. The least direct gap is 5.42 eV, at Γ. On this structure r²SCAN's gap is 4.15 eV, and its least direct gap is 4.39 eV."]}, "run_times": {"this_calculation": ["r²SCAN single point, 4 runs (18 atoms): from 5 s (16 k-points) to 15 s (48 k-points, spin-polarised) on 4 vCPUs (Intel Xeon), summing to 43 s.", "r²SCAN relaxation (18 atoms, 48 k-points, 5 steps): 12 s on 4 vCPUs (Intel Xeon).", "r²SCANh relaxation (18 atoms, 16 k-points, 6 steps): 20 s on 16 vCPUs (AMD EPYC).", "r²SCAN single point with band energies, 3 runs (18 atoms, 48 k-points): from 6 s (bands at 6 k-points) to 22 s (bands at 60 k-points) on 4 vCPUs (Intel Xeon), summing to 38 s.", "r²SCANh single point with band energies (18 atoms, 45 k-points, bands at 5 k-points): 23 s on 16 vCPUs (Intel Xeon).", "Together these used 18 vCPU-minutes."]}}